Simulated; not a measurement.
{"formula": "Sc2NbPd9", "space_group": "P4/mmm", "property": "optical response and colour of a metal", "method": {"name": "r²SCAN", "program": "dft", "known_error": "In our tests on 21 metals, its reflectance near 633 nm missed the measured one by 4 percentage points in the median, but by 19 to 28 in copper, TiN and AuAl₂, and in an earlier test by 38 in VN."}, "notes": ["The spectrum is that of independent particles, without local fields or spin–orbit coupling. The free electrons' damping isn't calculated, but taken as 0.1 eV. The transitions between bands are smeared by 0.1 eV, and their lifetimes, which would smooth peaks and dips, are left out.", "A reflectance is a flat surface's at normal incidence, and the colour is that of its mirror reflection in daylight. They and ε are means over polarisations. The film is free-standing and has that mean ε, and the sunlight is AM1.5G. The sphere is far smaller than the wavelength, and a value for a range is a mean over photon energy. The dip is the lowest clear local minimum from 390 to 750 nm, and its place is only rough.", "The lowest plasmon is taken as the first energy at which ε₁ rises through zero with an ε₂ under 2, or under 5 if that zero is sharp. The strongest peak of energy loss can lie far higher. Over 8 eV ε₁ often grazes zero, so the plasmon can be many eV wide, and another zero could have counted. Its energy hasn't been tested against measurement."], "structure": {"cell": {"a": 3.955, "c": 11.91}, "sites": [["Sc", "2g", 0, 0, 0.3377], ["Nb", "1a", 0, 0, 0], ["Pd", "1c", 0.5, 0.5, 0], ["Pd", "2e", 0, 0.5, 0.5], ["Pd", "2h", 0.5, 0.5, 0.3301], ["Pd", "4i", 0, 0.5, 0.1604]], "relaxed_in": "r²SCAN", "starting_structure": "a calculated one from the Alexandria database"}, "values": {"unscreened_plasma_energy_of_free_electrons_eV": 3.21, "least_unscreened_plasma_energy_over_polarisations_eV": 3.02, "polarisation_of_plasmon_and_onset": "none, as they are those of the mean ε", "lowest_plasmon_eV": 9.12, "interband_onset_eV": null, "reflectance_percent": {"450 nm": 61, "550 nm": 57, "633 nm": 61, "650 nm": 62}, "permittivity_at_633_nm": {"ε1": 5.9, "ε2": 37}, "dip_in_reflectance": {"wavelength_nm": 530, "reflectance_percent": 57}, "interband_ε2": {"0.5 eV": 8.5, "0.75 eV": 7.1, "1 eV": 14, "1.25 eV": 22, "1.5 eV": 38, "2 eV": 34, "3 eV": 25, "5 eV": 7.2}, "colour_CIELAB": {"L*": 81, "a*": 3, "b*": -3, "C*": 4}, "sunlight_absorbed_by_an_opaque_piece_percent": 43, "daylight_through_a_10_nm_film_percent": 13, "width_of_hyperbolic_range_eV": 0.0, "absorption_of_a_small_sphere_in_water_um2_per_um3": {"400 to 700 nm": 8.1, "700 to 1350 nm": 1.9}, "mean_interband_ε2_from_800_to_2500_nm": 17}, "ground_state": {"method": "r²SCAN", "program": "dft", "energy_above_hull_meV_per_atom": 0, "magnetic_order": "none"}, "notes_on_the_results": {"notes": ["The free electrons' plasma energy is 3.21 eV (3.3 across c and 3.0 along c). The mean ε₁ first rises through zero at 0.54 eV, but with an ε₂ of 15 that is too damped to count as a plasmon. The lowest zero that is sharp, or has little loss, is the plasmon at 9.12 eV.", "Up to 8 eV, the mean ε₂ of the transitions between bands has a local peak of 42 at 1.7 eV. It is already over 1 at 0.3 eV, the lowest energy that is looked at, so no onset is given. A clear window, in which it stays under 1 just above the plasmon, is looked for only where the plasmon lies under 5 eV.", "At 633 nm, depending on the polarisation, it reflects 62% across c and 59% along c, a contrast of 3 points.", "The absorption of a small sphere of it in water has no strong, clear peak between 0.5 and 5 eV, but rises to 70 μm² per μm³ by 5 eV. The sphere's plasmon needs ε₁ near −3.5 and a small ε₂."]}, "run_times": {"this_property": ["r²SCAN single point with independent-particle optics (12 atoms, 324 k-points, 162-point k-mesh for the optics, 216 bands, k·p interpolation between the k-points): 3.6 min on 4 vCPUs (AMD EPYC)."]}}